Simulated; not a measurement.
{"step": "CH2CH* → CH2* + CH*", "face": "Pt(111)", "about": "Part of a network of reactions for the thermal atomic layer deposition of Pt on itself. The slab was cut from the crystal at rev-vdW-DF2's lattice (a = 3.954 Å), and is 6.8 Å thick, with its lowest 50% of atoms held. In rev-vdW-DF2's tests of this slab with Cl, CO and an adatom, a finer k-mesh than the energies' moved an energy of adsorption by up to 0.02 eV (1.5%), a wider cell (where the site was the same) by 0.03 eV (1.7%), and more held layers by 0.04 eV (2.7%), where the percentages are of those energies' mean size.", "method": "Plane-wave PAW DFT in our DFT code. rev-vdW-DF2 made the structures and vibrations, from starts that learned potentials proposed, and r²SCAN+rVV10, optB88-vdW and RPBE are single points on those structures. optB88-vdW is close kin to rev-vdW-DF2, so their agreement shows little, and RPBE has no dispersion, so it binds large fragments too weakly. A star marks what is adsorbed. Each fragment is alone in its cell on a clean face, where a film that grows is crowded and rough. Energies are electronic, with no zero-point energy unless they say so. The slab is Pt76, with its lowest 38 atoms held, in a cell of 1.29 nm² by 22.5 Å, with a dipole correction. Its k-mesh is 2×2 shifted for structures and 3×3 shifted for energies, which are extrapolated from a Gaussian smearing of 0.2 eV. Each energy had a search for lower electronic states. rev-vdW-DF2's also tested for a magnet, and the other methods have spin only where it found one. Wavenumbers are with the slab held still, so by the reduced mass the stretch of a bond to one of its atoms is too low, by up to about half where that atom is much the lighter. Reactants and products are each at their lowest found, and apart, from runs that aren't among those timed here. Atoms count as bonded within 1.22 times the sum of their covalent radii plus 0.1 Å, and hollows of different stacking aren't told apart.", "search": "The learned potential PET-MAD began 18 scans and 40 guesses with the bonds half made, and refined the lowest, which it also tried at 24 other places. Another learned potential climbed from 32 copies of the lowest tops. DFT tried 2 of the lowest paths, and a lower one may exist. Moves between sites and conformers are taken to be faster than the step. One calculator jumped between all these structures, which is the likely cause of any warning on its trajectory's energy.", "known_errors": ["Against 15 barriers of small molecules on Ru, Rh, Ir and NiAl, derived from measurements (three are those of functionals that match molecular beams, one of them RPBE), the mean absolute error was 0.41 eV (46% of the mean size) in rev-vdW-DF2, 0.50 (55%) in r²SCAN+rVV10, 0.35 (39%) in optB88-vdW and 0.16 (18%) in RPBE. On average rev-vdW-DF2 put the 7 from the gas 0.56 eV (77%) too low, the 5 splittings on the surface 0.29 eV (31%) too low and the 3 recombinations 0.28 eV (22%) too high. In rev-vdW-DF2, 29 differences between them of over 0.2 eV (0.87 on average) were 58% off, and 86% had the right sign. So rev-vdW-DF2 missed our pass mark (0.2 eV and 25%, with differences under 50% off and 85% right in sign). RPBE met it. Trends between faces are barely tested. No measured case had a halogen, a precursor or a large ligand, or was on Mo or a silicide.", "A random 162 steps were searched again on PET-MAD alone, about three times as hard and from another seed. In rev-vdW-DF2 its top was over 0.1 eV lower (about 14% of a typical barrier) in 24, and that much higher in 11. Only 10 of the lower ones were converged saddles that lead to the products, and those were at most 0.5 eV lower.", "As a test of the program alone, VASP made r²SCAN+rVV10 single points on the same structures for 1099 steps of smaller fragments without spin. Its barriers differed from our DFT code's by a mean 0.004 eV (0.6% of their mean size), and by at most 0.03."], "outcome": "The top is a saddle that was converged on DFT's forces, with a negative curvature along its mode. DFT relaxations from its two sides gave the structures before and after it. Those could stop at 0.05 eV/Å, so either may be a shelf and no true minimum.", "top_above_the_reactants_eV": {"rev-vdW-DF2": 1.52, "r²SCAN+rVV10": 1.53, "optB88-vdW": 1.6, "RPBE": 1.6, "range": "0.08 eV, 5% of their mean size (0.08 eV without RPBE)"}, "reaction_energy_eV": {"rev-vdW-DF2": -0.05, "r²SCAN+rVV10": -0.17, "optB88-vdW": -0.01, "RPBE": -0.03, "range": "0.16 eV, of values near zero (0.16 eV without RPBE)", "signs": "too near zero to tell"}, "rates": {"about": "By transition-state theory, at kT/h over the highest in free energy of the top and the two sides, with no tunnelling, diffusion or count of equivalent paths. Where two fragments meet, a constant is per site, and is to be multiplied by both coverages. The adsorbate's atoms vibrate harmonically on a rigid slab, with imaginary modes and those under 50 cm⁻¹ raised to that, which understates the entropy of what is loosely bound.", "°C": [200, 300, 400], "forward": {"rev-vdW-DF2_zero_point_change_to_the_top_eV": -0.09, "rev-vdW-DF2_prefactor_over_the_top_at_300_°C_per_s": "1.3e+13", "log10_rate_constant_per_s": {"rev-vdW-DF2": [-2.3, 0.5, 2.4], "r²SCAN+rVV10": [-2.4, 0.4, 2.4], "optB88-vdW": [-3.1, -0.2, 1.8], "RPBE": [-3.1, -0.2, 1.8], "range": [0.8, 0.7, 0.6], "range_without_RPBE": [0.8, 0.7, 0.6]}}, "backward": {"rev-vdW-DF2_zero_point_change_to_the_top_eV": -0.03, "rev-vdW-DF2_prefactor_over_the_top_at_300_°C_per_s": "1.1e+13", "log10_rate_constant_per_s": {"rev-vdW-DF2": [-3.5, -0.5, 1.5], "r²SCAN+rVV10": [-4.8, -1.7, 0.5], "optB88-vdW": [-3.9, -0.9, 1.2], "RPBE": [-4.0, -1.0, 1.1], "range": [1.3, 1.2, 1.0], "range_without_RPBE": [1.3, 1.2, 1.0]}}}, "in_rev-vdW-DF2": {"apart": {"CH2CH*": "C to 2 Pt; C to 1 Pt", "CH2*": "C to 2 Pt", "CH*": "C to 3 Pt"}, "along_the_path": {"before": {"eV_against_the_top_on_the_structures_mesh": -1.47, "parting_C1–C3_Å": 1.47, "bonded": "C to 2 Pt; C to 1 Pt"}, "top": {"eV_against_the_top_on_the_structures_mesh": 0.0, "parting_C1–C3_Å": 1.9, "bonded": "C to 3 Pt; C to 2 Pt"}, "after": {"eV_against_the_top_on_the_structures_mesh": -1.19, "parting_C1–C3_Å": 2.76, "bonded": "C to 3 Pt; C to 2 Pt"}}, "at_the_top": {"bonds_to_the_slab_Å": {"C1–Pt(s)": [2.0, 2.04, 2.21], "C3–Pt(s)": [2.04, 2.32]}, "own_bonds_Å": {"C1–H2": 1.1, "C1–C3": 1.9, "C3–H4": 1.1, "C3–H5": 1.1}, "bader_charge_e": -0.17, "bader_charges_e": {"C1": -0.27, "H2": 0.1, "C3": -0.17, "H4": 0.07, "H5": 0.09}, "work_function_eV": {"clean": 5.95, "with_it": 5.44}, "d_band_centre_of_the_bonded_atoms_when_clean_eV": -2.18, "largest_move_of_a_slab_atom_Å": 0.16, "wavenumbers_cm-1": "575i 187 225 453 511 559 627 770 808 879 947 1318 2951 2983 3021", "structure_Å": "C1 0.00 0.00 1.30; H2 -0.20 0.41 2.30; C3 0.69 -1.70 1.77; H4 0.05 -2.38 2.34; H5 1.41 -1.20 2.43; Pt(s) -0.90 -1.40 0.11; Pt(s) -1.16 1.45 0.10; Pt(s) 1.49 0.45 0.04; Pt(s) 1.73 -2.43 0.16"}}, "run_times": ["a search for a fragment's poses with the learned potential PET-MAD (81 atoms): 205 s on 16 vCPUs (Intel Xeon).", "a search for a step's saddles with the learned potential PET-MAD (81 atoms): 1,014 s on 16 vCPUs (Intel Xeon).", "rev-vdW-DF2 search for a saddle and its ends in our DFT code, with the learned potential PET-MAD choosing the steps (81 atoms): 1,708 s on 16 vCPUs (Intel Xeon).", "rev-vdW-DF2 relaxation of a slab in our DFT code (76 atoms): 85 s on 16 vCPUs (Intel Xeon).", "rev-vdW-DF2 single point on a slab in our DFT code, with a search for lower electronic states, 3 runs (76 to 81 atoms): 46 to 3,240 s each on 16 vCPUs (AMD EPYC, Intel Xeon).", "r²SCAN+rVV10 single point on a slab in our DFT code, with a search for lower electronic states, 2 runs (76 to 81 atoms): 208 to 277 s each on 16 vCPUs (AMD EPYC).", "optB88-vdW single point on a slab in our DFT code, with a search for lower electronic states, 2 runs (76 to 81 atoms): 71 to 427 s each on 16 vCPUs (AMD EPYC, Intel Xeon).", "RPBE single point on a slab in our DFT code, with a search for lower electronic states, 2 runs (76 to 81 atoms): 78 to 82 s each on 16 vCPUs (AMD EPYC).", "searches for saddles and their ends with a learned potential, and not DFT (81 atoms): 16 s on one shared H100.", "rev-vdW-DF2 force constants of an adsorbate by finite differences in our DFT code (81 atoms): 749 s on 16 vCPUs (Intel Xeon)."]}